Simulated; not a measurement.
{"formula": "Y5SiBi4", "space_group": "I4/m", "property": "orbital make-up of the electronic states", "method": {"name": "r²SCAN+rVV10, with Löwdin's projections of the states", "program": "our DFT code", "known_error": "In our tests on 61 crystals, our DFT code and VASP agreed within 0.05 eV on a centre and 1 point on a share nine times in ten, but another choice of orbitals often changes a share by 10 to 60% of itself, and typically moves a centre by 0.1 eV, or by 0.3 for an early metal's d and 0.7 for a metal's p."}, "notes": ["Our DFT code projects the states on free atoms' orbitals, made orthogonal by Löwdin's method, and our own script averages over energy, so counts and shares are approximate.", "A shell's centre is the mean energy of the middle 80% of its filled states, over all its element's atoms, and its marks are the means around their 10% and 90% points. Its count includes its share of the bonds, so a formally empty shell has one too.", "Energies are from the Fermi level, and states are counted down to −17 eV. A shell may have gaps between its marks, so its centre is a mean and needn't be a level. Weight in a distant band can pull a mark far out, and the centre too.", "Densities of states are of both spins, and are converged to about 5%, except beside narrow peaks and in dips. Those at the Fermi level are averaged over about 0.1 eV, so beside a steep edge they take in its tail.", "The rest of the states lies in shells that aren't named, such as most elements' outer s, or in no orbital, as between the atoms. Most metals' empty p shells aren't projected on, so their neighbours' counts and shares take in part of that weight.", "The d shell of Y is wide enough to take in part of the neighbours' states, so its weight in the filled states and at the Fermi level can be too high.", "These states are calculated without spin–orbit coupling, which would split Bi 6p."], "structure": {"cell": {"a": 9.802, "c": 6.213}, "sites": [["Y", "2a", 0, 0, 0], ["Y", "8h", 0.2175, 0.4029, 0], ["Si", "2b", 0, 0, 0.5], ["Bi", "8h", 0.0934, 0.6965, 0]], "relaxed_in": "r²SCAN+rVV10", "starting_structure": "a calculated one from the Alexandria database"}, "values": {"filled_shells": {"Y 4d": {"electrons_per_atom": 1.9, "centre_eV": null, "lower_mark_eV": null, "upper_mark_eV": -0.5}, "Si 3p": {"electrons_per_atom": 3.3, "centre_eV": -1.02, "lower_mark_eV": -2.6, "upper_mark_eV": -0.3}, "Bi 6s": {"electrons_per_atom": 1.6, "centre_eV": -10.35, "lower_mark_eV": -10.8, "upper_mark_eV": -9.8}, "Bi 6p": {"electrons_per_atom": 3.8, "centre_eV": -1.79, "lower_mark_eV": -3.1, "upper_mark_eV": -0.6}}, "states_at_the_fermi_level_per_eV_per_atom": 0.26, "mean_states_per_eV_per_atom_in_ranges_from_the_fermi_level": {"−1.5 to 0 eV": 1.02, "−0.3 to 0 eV": 0.45, "0 to 0.3 eV": 0.18, "0 to 1.5 eV": 0.19}, "shares_at_the_fermi_level_percent": {"Bi 6p": 43, "Y 4d": 36, "Si 3p": 18, "the rest": 2}, "states_at_the_fermi_level_per_eV_per_atom_of_its_element": {"Y 4d": 0.19, "Si 3p": 0.47, "Bi 6s": 0.002, "Bi 6p": 0.28}}, "ground_state": {"method": "r²SCAN+rVV10", "program": "our DFT code", "energy_above_hull_meV_per_atom": 86, "magnetic_order": "none"}, "notes_on_the_results": {"notes": ["Part of Y 4d lies far down, among the s bands, which pull its lower mark down to −7.1 eV, and can pull its centre too, which comes out at −1.74 eV, so neither is given as a value.", "Within 1.5 eV of the Fermi level the density of states, per eV and atom and averaged over about 0.1 eV, is highest (1.52) at −1.10 eV. It stays above half of that from −1.78 to −0.38 eV, which reaches beyond those 1.5 eV. Within 1.5 eV of the Fermi level it is lowest (0.13) at +0.45 eV."]}, "run_times": {"this_property": ["Our DFT code, r²SCAN+rVV10 single point with density of states (10 atoms, 7×7×7 k-mesh, 13×13×13 k-mesh for the density of states): 1.7 min on 16 vCPUs (Intel Xeon)."]}}